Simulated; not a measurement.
{"formula": "Ta4C3N", "space_group": "Pm-3m", "property": "relaxed structure and formation energy", "method": {"name": "r²SCAN", "program": "dft", "known_error": "On alloys and other crystals with few anions or none in our tests, it missed measured formation enthalpies by 0.05 eV per atom and volumes by 1.5% on average. Its competing phases and elements may have used one too. Put on one zero, their energies agreed within 0.13 meV per atom in nine of ten, but about one magnetic run in fifty ended in another state."}, "notes": ["A learned potential took the relaxation's first steps, and DFT finished it. No distortion of lower symmetry was looked for, except any that an order of spins or orbitals brings, so the crystal may be unstable against one.", "The values with spin–orbit coupling rest on a further run, with no atom moved. All the others leave it out.", "The hull is built from a list of measured and predicted phases of these elements, in the same method. Most of those were relaxed by a learned potential and then loosely by DFT, which in a few left the potential's cell as it was.", "In our tests the cohesive energies of 22 transition metals missed by 0.4 eV per atom on average, and a compound carries its elements' errors in proportion.", "The states at the Fermi level are averaged over about 0.1 eV.", "A label such as Ta1 counts that element's sites, in the structure's order.", "The formation energy is relative to bcc Ta, graphite and N₂ molecules.", "Our list of phases has no other structure of this formula, so none was compared."], "structure": {"cell": {"a": 4.445}, "sites": [["Ta", "1a", 0, 0, 0], ["Ta", "3c", 0, 0.5, 0.5], ["C", "3d", 0.5, 0, 0], ["N", "1b", 0.5, 0.5, 0.5]], "relaxed_in": "r²SCAN", "before_relaxation": {"source": "an ordered model of a disordered alloy, made by putting other elements into a structure from the Materials Project or the Crystallography Open Database and relaxing it with the learned potential PET-OMat", "space_group": "Pm-3m", "cell": {"a": 4.464}, "sites": [["Ta", "1a", 0, 0, 0], ["Ta", "3c", 0, 0.5, 0.5], ["C", "3d", 0.5, 0, 0], ["N", "1b", 0.5, 0.5, 0.5]]}}, "values": {"formation_energy_eV_per_atom": -0.774, "energy_above_hull_meV_per_atom": 81, "cohesive_energy_eV_per_atom": 8.21, "band_gap_eV": 0.0, "states_at_fermi_level_per_eV_per_atom": 0.33, "unenhanced_sommerfeld_coefficient_mJ_per_K2_per_mol_of_atoms": 0.78, "density_g_per_cm3": 14.63, "volume_Å3_per_atom": 10.98, "magnetic_order": "none", "formation_energy_with_spin_orbit_eV_per_atom": -0.765, "band_gap_with_spin_orbit_eV": 0.0, "states_at_fermi_level_with_spin_orbit_per_eV_per_atom": 0.33, "dimensions_of_bonding": 3, "is_polar": false, "nearest_neighbours_Å": {"Ta–C": 2.22, "Ta–N": 2.22}, "neighbours": {"Ta1": "6 C at 2.22 Å and 12 Ta at 3.14 Å [TaC₆ octahedron]", "Ta2": "4 C at 2.22 Å, 2 N at 2.22 Å and 12 Ta at 3.14 Å [TaC₄N₂ octahedron]", "C": "6 Ta at 2.22 Å", "N": "6 Ta at 2.22 Å"}, "lowest_mixture_of_other_formulas": [{"formula": "TaC", "space_group": "Fm-3m", "share_of_atoms": 0.75, "formation_energy_eV_per_atom": -0.688, "structure_is_from": "the Materials Project"}, {"formula": "TaN", "space_group": "P-62m", "share_of_atoms": 0.25, "formation_energy_eV_per_atom": -1.359, "structure_is_from": "the Materials Project"}], "energy_above_that_mixture_meV_per_atom": 81}, "notes_on_the_results": {"notes": ["Through its 6 C, Ta1 shares edges with 12 Ta, and corners with 6 Ta (Ta–C–Ta 180°). Through its 4 C and 2 N, Ta2 shares edges with 12 Ta, and corners with 6 Ta (Ta–N/C–Ta 180°).", "No lower state came from starting with parallel spins. The relaxation ended with a net 0.17 μB in its cell of 8 atoms, which counts as only a trace, so the final run had no spin."]}, "run_times": {"relaxation_and_ground_state": ["The learned potential PET-MAD, first guess at the structure, which DFT may not use (8 atoms): 20 s on 4 vCPUs (AMD EPYC).", "r²SCAN single point, 5 runs (8 atoms): from 5 s (500 k-points, light settings) to 8 s (500 k-points, spin-polarised, light settings) on 4 vCPUs, summing to 33 s.", "r²SCAN relaxation, 2 runs (8 atoms, 500 k-points, spin-polarised, 4 steps): 8 to 13 s each on 4 vCPUs (AMD EPYC).", "r²SCAN single point with band energies (8 atoms, 500 k-points, bands at 118 k-points): 9 s on 4 vCPUs (AMD EPYC).", "r²SCAN single point with density of states (8 atoms, 256 k-points, 2,048-point k-mesh for the density of states): 7 s on 4 vCPUs (AMD EPYC).", "r²SCAN+SOC single point with density of states (8 atoms, 256 k-points, 2,048-point k-mesh for the density of states): 8 s on 16 vCPUs (AMD EPYC).", "Together these used 8.1 vCPU-minutes."]}}